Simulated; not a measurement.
{"formula": "YAl3(BO3)4", "space_group": "R32", "property": "relaxed structure and ground state", "method": {"name": "vdW-DF2", "program": "VASP 6.6.1", "in_general": "The crystal is relaxed with density functional theory in VASP, a plane-wave PAW code, using vdW-DF2, a nonlocal van der Waals functional, with spin. DFT starts from a learned potential's guess (PET-MAD or PET-OMat) where that lies near the starting structure, and from the starting structure too where the guess goes far. A few collinear magnetic orders are tried wherever a moment survives, and the relaxation keeps the starting symmetry unless such an order lowers it. All this is at 0 K, for perfectly ordered crystals, without zero-point energy, spin–orbit coupling or a Hubbard U. VASP gives the energies, forces and stresses, and our own optimiser moves the atoms and the cell, with the stress corrected for the finite cutoff."}, "values": {"volume_Å3_per_atom": 9.5, "density_g_per_cm3": 3.54, "formation_energy_eV_per_atom": -3.139, "band_gap_eV": 5.33, "least_direct_gap_eV": 5.4, "magnetic_order": "none"}, "structure": {"cell": {"a": 9.428, "c": 7.408}, "sites": [["Y", "3a", 0, 0, 0], ["Al", "9d", 0.4455, 0, 0], ["B", "3b", 0, 0, 0.5], ["B", "9e", 0.5561, 0, 0.5], ["O", "9e", 0.1481, 0, 0.5], ["O", "9e", 0.4084, 0, 0.5], ["O", "18f", 0.0315, 0.8152, 0.1883]], "relaxed_in": "vdW-DF2", "starting_structure": "a calculated one from the Materials Project", "before_relaxation": {"space_group": "R32", "cell": {"a": 9.365, "c": 7.312}, "sites": [["Y", "3a", 0, 0, 0], ["Al", "9d", 0.4448, 0, 0], ["B", "3b", 0, 0, 0.5], ["B", "9e", 0.5565, 0, 0.5], ["O", "9e", 0.1486, 0, 0.5], ["O", "9e", 0.4082, 0, 0.5], ["O", "18f", 0.0324, 0.8159, 0.1882]]}}, "notes_on_the_results": {"notes": ["Relaxed YAl₃(BO₃)₄: space group R32, 20 atoms in the primitive cell, 9.50 Å³ per atom, 3.54 g/cm³", "Neighbours: Y has 6 O at 2.36 Å [distorted YO₆ trigonal prism; 6 more O at 3.11 Å]. Al has 6 O (2 at 1.90, 2 at 1.96 and 2 at 1.97 Å) [AlO₆ octahedron, angles 77 to 99°]. B1 and B2 have 3 O at 1.38 to 1.40 Å. O1 and O2 have 1 B at 1.39 to 1.40 Å and 2 Al at 1.96 to 1.97 Å. O3 has 1 B at 1.38 Å, 1 Al at 1.90 Å (B–O–Al 134°) and 1 Y at 2.36 Å. The shortest Al–Al distance is 3.07 Å and Y–Al 3.71 Å.", "Formation energy: −3.139 eV per atom, from hcp Y (space group P6_3/mmc), fcc Al (space group Fm-3m), α-rhombohedral B (space group R-3m) and O₂ molecules.", "Magnetism: no moments survive from a start with parallel spins.", "Band gap (vdW-DF2): 5.33 eV, indirect, from the zone-boundary point k = (0, 1, 0.5) to a point near k = (0.04, 0, 0.54). The least direct gap is 5.40 eV, at a point near k = (0.19, 0.05, 0.57). Here k is in the reciprocal axes of the conventional cell."]}, "run_times": {"this_calculation": ["VASP, vdW-DF2 single point, 2 runs (20 atoms): 37 s (3×3×3 k-mesh, spin-polarised, light settings) and 54 s (100 k-points) on 32 vCPUs.", "The learned potential PET-OMat, finite-difference Hessian to precondition DFT's relaxation (20 atoms): 10 s on 4 vCPUs (Intel Xeon).", "VASP, vdW-DF2 relaxation (20 atoms, 3×3×3 k-mesh, 4 steps): 74 s on 32 vCPUs (AMD EPYC).", "VASP, vdW-DF2 single point with band energies (20 atoms, 54 k-points, bands at 134 k-points): 93 s on 32 vCPUs (AMD EPYC).", "Together these used 2.3 vCPU-hours."]}}